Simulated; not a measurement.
{"formula": "TaAsO4", "space_group": "C2/m", "property": "lattice thermal conductivity", "of": {"temperature_K": 300}, "method": {"name": "harmonic phonons by finite displacements in r²SCAN+rVV10", "program": "Our DFT code for the forces and phonopy 4.13 for the interpolation, with our own scripts for the force constants and sums", "known_error": "In our tests of r²SCAN, 11 of 136 crystals with a measured structure had an imaginary mode, and in 7 crystals whose lowest mode was at 20i to 73i cm⁻¹, VASP's lay within 9 cm⁻¹ of it."}, "notes": ["Wavevectors q are in the reciprocal axes of the conventional cell.", "The values leave out spin–orbit coupling.", "The remaining notes are on the crystal's structure and ground state.", "In a wide-gap oxide of Ti, V, Nb, Ta, Mo or W, the gap in r²SCAN+rVV10 is typically 0 to 15% below the measured edge of absorption, by our tests."], "values": {"conductivity_W_per_m_K": null}, "structure": {"cell": {"a": 7.962, "b": 6.381, "c": 6.88, "beta": 107.61}, "sites": [["Ta", "4i", 0.1964, 0, 0.0593], ["As", "4i", 0.3386, 0, 0.6836], ["O", "4i", 0.0103, 0, 0.1843], ["O", "4i", 0.4352, 0, 0.2608], ["O", "8j", 0.1935, 0.3135, 0.1295]], "relaxed_in": "r²SCAN+rVV10", "starting_structure": "a calculated one from the Alexandria database"}, "ground_state": {"method": "r²SCAN+rVV10", "program": "our DFT code", "energy_above_hull_meV_per_atom": 43, "magnetic_order": "none"}, "notes_on_the_results": {"notes": ["No conductivity was calculated, since the Boltzmann equation needs every phonon to be real.", "There are imaginary modes at 1 of the 6 wavevectors that were calculated. The lowest calculated mode is 13i cm⁻¹ at q = (0, 0, 1/2). It has 56% of its kinetic energy on Ta, 24% on As and 20% on O, and moves the atoms mostly along b. So the crystal would probably distort at 0 K, unless zero-point motion prevents it. Heat can make such a structure stable, which harmonic phonons can't show.", "The remaining notes are on the crystal's structure and ground state.", "Another structure of this formula, one built by analogy with a form of BiTaO₄, in space group P-1, lies 18 meV per atom below the crystal."]}, "run_times": {"this_property": ["Our DFT code, r²SCAN+rVV10 single point, 23 runs (12 atoms, 72 k-points): 17 to 26 s each on 4 vCPUs (Intel Xeon), summing to 8.8 min.", "Our DFT code, r²SCAN+rVV10 single point, 69 runs (24 atoms, 36 k-points): 5 to 27 s each on 16 vCPUs, summing to 13 min.", "Our DFT code, r²SCAN DFPT permittivity and Born charges with their ground state (12 atoms, 60 k-points, further k-points of its own for the field's response): 22 s on 16 vCPUs (Intel Xeon).", "phonopy, phonon spectrum and thermal properties from given force constants (12 atoms): 4 s on 4 vCPUs (AMD EPYC).", "phonopy, phonon density of states from given force constants (12 atoms): 3 s on 4 vCPUs (AMD EPYC).", "Together these used 4.2 vCPU-hours."]}}